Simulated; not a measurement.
{"formula": "LaSc8", "space_group": "I4/mmm", "property": "electric field gradients and quadrupole couplings", "method": {"name": "r²SCAN", "program": "dft", "known_error": "In our tests on 74 crystals, none a known magnet or with a U, 83 quadrupole couplings lay typically 10% from the measured ones, but small ones can be far off, and in four salts with nearly degenerate d orbitals Fe's Mössbauer splittings were mostly 1.6 to 3 times too large."}, "notes": ["The gradients are for atoms at rest. Vzz is the tensor's principal value of largest size. A coupling is the size of eQVzz/h, for the isotope's tabulated quadrupole moment Q (Stone, IAEA, INDC(NDS)-0833, 2021). A site's number counts its element's sites in the structure's order.", "The remaining notes are on the crystal's structure and ground state.", "r²SCAN can give a metal moments that are too large, or that the real one lacks, and can choose the wrong order."], "caution": "Some of these results are doubtful; see the notes after them.", "values": {"sites": {"La": {"Vzz_1e21_V_per_m2": -0.75, "asymmetry": 0.33, "isotope": "139La", "quadrupole_coupling_size_MHz": 3.75, "highest_NQR_line_MHz": 0.794}, "Sc1": {"Vzz_1e21_V_per_m2": -1.94, "asymmetry": 0.37, "Vzz_axis": "at right angles to c", "isotope": "45Sc", "quadrupole_coupling_size_MHz": 10.3, "highest_NQR_line_MHz": 2.19}, "Sc2": {"Vzz_1e21_V_per_m2": -0.91, "asymmetry": 0.07, "isotope": "45Sc", "quadrupole_coupling_size_MHz": 4.86, "highest_NQR_line_MHz": 1.04}}}, "structure": {"cell": {"a": 10.536, "c": 4.272}, "sites": [["La", "2a", 0, 0, 0], ["Sc", "8h", 0.3251, 0.3251, 0], ["Sc", "8i", 0.3359, 0, 0]], "relaxed_in": "r²SCAN", "starting_structure": "a calculated one from the Alexandria database"}, "ground_state": {"method": "r²SCAN", "program": "dft", "energy_above_hull_meV_per_atom": 99, "magnetic_order": "antiferromagnetic"}, "notes_on_the_results": {"notes": ["At La, a coarser mesh of k-points may change the gradient by up to a quarter, or by 0.04 × 10²¹ V/m² where it is small.", "The gradients are those of the magnetic state, whose order, uneven filling of the orbitals or slight distortion can give a site a gradient or an asymmetry that the structure's symmetry forbids. Where it makes a site's atoms differ, the largest is given. Vzz runs from −1.94 to −1.58 at Sc1 and from ±0.83 to 0.91 at Sc2. An NQR line leaves out the hyperfine field of that order, which would split it.", "The remaining notes are on the crystal's structure and ground state.", "In its magnetic order, a distortion shifts atoms by up to 0.06 Å, which is averaged out in the structure that is given."]}, "run_times": {"this_property": ["r²SCAN single point with electric field gradients, 2 runs (36 atoms, spin-polarised): 6.7 min (60 k-points) and 10 min (126 k-points) on 16 vCPUs (AMD EPYC)."]}}